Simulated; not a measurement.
{"formula": "Ag2NiGaF8", "space_group": "P2/m", "property": "electronic permittivity and Born charges", "method": {"name": "HSE06 perturbation theory, with the ions held, on the structure from r²SCAN+U (U = 2.4 eV on Ni), in its magnetic order", "program": "dft", "known_error": "In our tests of HSE06 on 15 magnetic insulators, beside four in which it gave no value or didn't finish, the electronic permittivity was typically 6% from the measured one, and no crystal's mean error was much over 10%, except in two compounds of Eu, whose values were 20 and 51% too high, but no tested crystal had a moment on a 4d or 5d metal."}, "notes": ["The indices and the reflectance, at normal incidence, hold well below the gap and above the vibrations, and the polarisability is by Clausius and Mossotti's relation. A single permittivity is a mean over directions, and the single index and the reflectance follow from the mean electronic permittivity. The principal indices are listed lowest first, and the birefringence is their spread.", "Tensors have x along a and y in the plane of a and b, and a Born tensor is that of the atom at its site's listed position, with a row for each direction of the field. An element's sites are numbered in the structure's order.", "The remaining notes are on the crystal's structure and ground state.", "r²SCAN+U can choose the wrong magnetic order, or give one to a crystal that really has none."], "caution": "Some of these results are doubtful; see the notes after them.", "values": {"electronic_permittivity": 4.27, "refractive_index": 2.07, "principal_refractive_indices": [1.497, 1.752, 2.741], "birefringence": 1.244, "reflectance_below_the_gap": 0.121, "electronic_polarisability_Å3_per_formula_unit": 20.0, "electronic_permittivity_tensor": [[2.58, 0, 0.41], [0, 7.51, 0], [0.41, 0, 2.73]], "born_charges_e": [{"site": "Ag", "mean": 1.56, "tensor": [[1.73, 0, 0.34], [0, 0.93, 0], [0.24, 0, 2.0]]}, {"site": "Ni", "mean": 2.09, "tensor": [[2.05, 0, 0.34], [0, 2.14, 0], [0.5, 0, 2.06]]}, {"site": "Ga", "mean": 3.61, "tensor": [[3.19, 0, 0.32], [0, 4.56, 0], [0.63, 0, 3.09]]}, {"site": "F1", "mean": 0.21, "tensor": [[-1.12, 0, -0.68], [0, 3.02, 0], [-0.66, 0, -1.29]]}, {"site": "F2", "mean": -2.25, "tensor": [[-1.17, 0, -0.59], [0, -4.34, 0], [-0.63, 0, -1.23]]}, {"site": "F3", "mean": -1.18, "tensor": [[-1.03, -0.03, 0.3], [-0.47, -1.48, 0.53], [0.24, 0.05, -1.03]]}]}, "structure": {"cell": {"a": 5.093, "b": 6.25, "c": 5.068, "beta": 94.18}, "sites": [["Ag", "2i", 0, 0.2571, 0], ["Ni", "1g", 0.5, 0, 0.5], ["Ga", "1h", 0.5, 0.5, 0.5], ["F", "2m", 0.1861, 0, 0.2472], ["F", "2n", 0.1875, 0.5, 0.2772], ["F", "4o", 0.3668, 0.2668, 0.6953]], "relaxed_in": "r²SCAN+U (U = 2.4 eV on Ni)", "starting_structure": "a calculated one from the Alexandria database"}, "ground_state": {"method": "r²SCAN+U", "program": "dft", "energy_above_hull_meV_per_atom": 55, "magnetic_order": "ferromagnetic"}, "notes_on_the_results": {"notes": ["Where the gap without exact exchange is narrow or closed, as it is here, HSE06's electronic permittivity can be far off.", "The structure's stability wasn't tested in HSE06. In PBEsol+U a vibration at Γ is imaginary, at 308i cm⁻¹.", "The remaining notes are on the crystal's structure and ground state.", "The crystal has moments on Ag, which has no U, and in our tests on such compounds so narrow a gap in r²SCAN+U was typically a seventh of HSE06's."]}, "run_times": {"this_property": ["HSE06 single point (12 atoms, 60 k-points, spin-polarised): 2.3 min on 16 vCPUs (AMD EPYC).", "HSE06 DFPT permittivity and Born charges with their ground state (12 atoms, 60 k-points, further k-points of its own for the field's response, spin-polarised): 4.3 min on 32 vCPUs (AMD EPYC).", "Together these used 2.9 vCPU-hours."]}}